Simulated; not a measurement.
{"formula": "BaCuPuO5", "space_group": "C2/c", "property": "Bader charges", "method": {"name": "r²SCAN+U (U = 1 eV on Pu), with Bader's analysis of the density", "program": "our DFT code", "known_error": "In our tests on over 100 crystals, our DFT code's and VASP's mean charges of an element differed by 0.01 e in the median, and by about 0.3 e at most, in perchlorates, where our DFT code's match a calculation with all the electrons."}, "notes": ["Sites are numbered by element in the order of the structure's list, and are given only where an element's atoms differ by 0.05 e or more.", "A Bader charge is not an oxidation state: in a salt it's usually smaller, and in an alloy it also counts how the atoms share the space.", "Our own script averages the atoms' charges, and gives any maximum of the density on a bond between two like atoms of a non-metal or metalloid to those atoms.", "The values leave out spin–orbit coupling.", "The remaining notes are on the crystal's structure and ground state.", "With spin–orbit coupling a gap in r²SCAN+U is usually too narrow, so it needn't be nearer the real one than the gap without.", "r²SCAN+U can choose the wrong magnetic order, or give one to a crystal that really has none."], "caution": "The crystal's structure or ground state is in some doubt; see the notes after the results.", "values": {"mean_charges_e": {"Ba": 1.63, "Cu": 1.16, "Pu": 2.67, "O": -1.09}, "charges_of_unlike_sites_e": {"O1": -1.12, "O2": -1.11, "O3": -1.06}, "mean_basin_volumes_Å3": {"Ba": 23.9, "Cu": 12.1, "Pu": 13.9, "O": 14.7}}, "structure": {"cell": {"a": 6.614, "b": 9.958, "c": 7.904, "beta": 108.63}, "sites": [["Ba", "4e", 0, 0.3305, 0.25], ["Cu", "4e", 0, 0.6822, 0.25], ["Pu", "4a", 0, 0, 0], ["O", "4e", 0, 0.0704, 0.25], ["O", "8f", 0.0724, 0.196, 0.5924], ["O", "8f", 0.19, 0.4484, 0.923]], "relaxed_in": "r²SCAN+U (U = 1 eV on Pu)", "starting_structure": "a calculated one from the Alexandria database"}, "ground_state": {"method": "r²SCAN+U", "program": "our DFT code", "energy_above_hull_meV_per_atom": 163, "magnetic_order": "antiferromagnetic"}, "notes_on_the_results": {"notes": ["The remaining notes are on the crystal's structure and ground state.", "The ground state's moments on plutonium are the spins alone, without the orbital moments that spin–orbit coupling brings. The real moments on plutonium, and their order, may be quite different, or they may vanish.", "The ground state's band edges weren't searched for again with spin–orbit coupling, so its gap with that may be too wide.", "The crystal has moments on Cu, which has no U, and in our tests on such compounds the gap in r²SCAN+U was typically a third of HSE06's."]}, "run_times": {"this_property": ["Our DFT code, r²SCAN+U single point with Bader charges (32 atoms, 80 k-points, spin-polarised): 2.6 min on 16 vCPUs (Intel Xeon)."]}}